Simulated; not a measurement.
{"formula": "K3SnSb3", "space_group": "Cm", "property": "band gap", "method": {"name": "HSE06, without phonons or spin–orbit coupling, but for the values that name the coupling", "program": "dft", "known_error": "In our tests on 27 semiconductors to which it gave under 1 eV, HSE06 missed the measured gap by 0.2 eV on average."}, "notes": ["The change that spin–orbit coupling makes to the gap is from HSE06 made self-consistent with it.", "In our tests on 16 gaps under 4 eV, HSE06 with the coupling was 0.2 eV narrower than measured on average, and it can be 1 eV narrower in an ionic crystal.", "Coordinates of k are in the reciprocal axes of the conventional cell."], "caution": "Some of these results are doubtful; see the notes after them.", "structure": {"cell": {"a": 17.636, "b": 4.295, "c": 6.925, "beta": 95.69}, "sites": [["K", "2a", 0, 0, 0], ["K", "2a", 0.287, 0, 0.7401], ["K", "2a", 0.584, 0, 0.495], ["Sn", "2a", 0.2031, 0, 0.2533], ["Sb", "2a", 0.3677, 0, 0.2367], ["Sb", "2a", 0.6639, 0, 0.987], ["Sb", "2a", 0.9188, 0, 0.493]], "relaxed_in": "r²SCAN+rVV10", "starting_structure": "a calculated one from the Materials Project"}, "values": {"band_gap_eV": 0.19, "gap_type": "direct", "valence_top_at": "zone-boundary point k = (0, 0, 0.5)", "conduction_bottom_at": "zone-boundary point k = (0, 0, 0.5)", "least_direct_gap_eV": 0.19, "band_gap_with_spin_orbit_eV": 0.12, "gap_type_with_spin_orbit": "indirect, but nearly direct", "least_direct_gap_with_spin_orbit_eV": 0.14}, "ground_state": {"method": "r²SCAN+rVV10", "program": "dft", "energy_above_hull_meV_per_atom": 14, "band_gap_eV": 0.05, "band_gap_with_spin_orbit_eV": 0.0, "magnetic_order": "none"}, "notes_on_the_results": {"notes": ["In so narrow a gap the coupling may have inverted the bands, which this calculation doesn't check."]}, "run_times": {"this_property": ["HSE06 single point with band energies, 9 runs (7 atoms): from 15 s (25 k-points, bands at 5 k-points) to 76 s (80 k-points, bands at 6 k-points) on 16 vCPUs, summing to 4.4 min.", "HSE06+SOC single point with band energies, 5 runs (7 atoms, 36 k-points): from 2.1 min (bands at 5 k-points) to 4.3 min (bands at 11 k-points) on 16 vCPUs, summing to 16 min.", "Together these used 5.4 vCPU-hours."]}}